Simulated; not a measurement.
{"formula": "V12Rh3Ir", "space_group": "Pmmm", "property": "optical response and colour of a metal", "method": {"name": "r²SCAN", "program": "dft", "known_error": "In our tests on 21 metals, its reflectance near 633 nm missed the measured one by 4 percentage points in the median, but by 19 to 28 in copper, TiN and AuAl₂, and in an earlier test by 38 in VN."}, "notes": ["The spectrum is that of independent particles, without local fields or spin–orbit coupling. The free electrons' damping isn't calculated, but taken as 0.1 eV. The transitions between bands are smeared by 0.1 eV, and their lifetimes, which would smooth peaks and dips, are left out.", "A reflectance is a flat surface's at normal incidence, and the colour is that of its mirror reflection in daylight. They and ε are means over polarisations. The film is free-standing and has that mean ε, and the sunlight is AM1.5G. The sphere is far smaller than the wavelength, and a value for a range is a mean over photon energy.", "The lowest plasmon is taken as the first energy at which ε₁ rises through zero with an ε₂ under 2, or under 5 if that zero is sharp. The strongest peak of energy loss can lie far higher. Over 8 eV ε₁ often grazes zero, so the plasmon can be many eV wide, and another zero could have counted. Its energy hasn't been tested against measurement."], "structure": {"cell": {"a": 4.749, "b": 4.75, "c": 9.498}, "sites": [["V", "2i", 0.25, 0, 0], ["V", "2j", 0.25, 0, 0.5], ["V", "2r", 0, 0.5, 0.1246], ["V", "2r", 0, 0.5, 0.3745], ["V", "4v", 0.5, 0.25, 0.2504], ["Rh", "1f", 0.5, 0.5, 0], ["Rh", "2q", 0, 0, 0.2495], ["Ir", "1h", 0.5, 0.5, 0.5]], "relaxed_in": "r²SCAN", "starting_structure": "a guess, made by putting other elements into another crystal's structure, and relaxing or resizing it with learned potentials"}, "values": {"unscreened_plasma_energy_of_free_electrons_eV": 3.73, "least_unscreened_plasma_energy_over_polarisations_eV": 3.65, "polarisation_of_plasmon_and_onset": "none, as they are those of the mean ε", "lowest_plasmon_eV": 10.86, "interband_onset_eV": null, "reflectance_percent": {"450 nm": 63, "550 nm": 65, "633 nm": 70, "650 nm": 70}, "permittivity_at_633_nm": {"ε1": -12, "ε2": 43}, "interband_ε2": {"0.5 eV": 87, "0.75 eV": 95, "1 eV": 53, "1.25 eV": 53, "1.5 eV": 61, "2 eV": 40, "3 eV": 17, "5 eV": 9.9}, "plasmonic_quality_−ε1/ε2_at_633_nm": 0.29, "colour_CIELAB": {"L*": 85, "a*": 1, "b*": 3, "C*": 4}, "sunlight_absorbed_by_an_opaque_piece_percent": 33, "daylight_through_a_10_nm_film_percent": 12, "width_of_hyperbolic_range_eV": 0.0, "absorption_of_a_small_sphere_in_water_um2_per_um3": {"400 to 700 nm": 10, "700 to 1350 nm": 2.5}, "mean_interband_ε2_from_800_to_2500_nm": 69}, "ground_state": {"method": "r²SCAN", "program": "dft", "energy_above_hull_meV_per_atom": 1, "magnetic_order": "none"}, "notes_on_the_results": {"notes": ["The free electrons' plasma energy is 3.73 eV (3.8 along a, 3.8 along b and 3.7 along c). The mean ε₁ first rises through zero at 0.40 eV, but with an ε₂ of 102 that is too damped to count as a plasmon. The lowest zero that is sharp, or has little loss, is the plasmon at 10.86 eV.", "Up to 8 eV, the mean ε₂ of the transitions between bands has a local peak of 25 at 3.6 eV. It is already over 1 at 0.3 eV, the lowest energy that is looked at, so no onset is given. A clear window, in which it stays under 1 just above the plasmon, is looked for only where the plasmon lies under 5 eV.", "Between 0.5 and 5 eV, a small sphere of it in water absorbs with its most prominent peak at 3.05 eV, where its cross-section for each volume is 19 μm² per μm³ and ε is −3.1 + 17i. By 5 eV that cross-section has risen further, to 48. The sphere's plasmon needs ε₁ near −3.5 and a small ε₂.", "From 3.28 eV to 3.33 eV, ε₁ is negative for one polarisation and positive for another. But to count as hyperbolic it has to be larger in size than ε₂ in both, and no such range is 0.05 eV wide. Within that stretch it comes nearest at 3.32 eV, where ε is 0.05 + 21i along a, −0.16 + 21i along b and −0.22 + 20i along c."]}, "run_times": {"this_property": ["r²SCAN single point with independent-particle optics (16 atoms, 294 k-points, 147-point k-mesh for the optics, 262 bands, k·p interpolation between the k-points): 8.5 min on 4 vCPUs (Intel Xeon)."]}}